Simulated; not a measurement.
{"material": "In in Cu", "family": "solutes and stacking faults in copper", "design": {"metal": "Cu", "solute": "In"}, "subject": "A solute's effect on the intrinsic stacking fault of an fcc metal", "method": "The DFT code: r²SCAN with PAW at 420 eV and Gaussian smearing of 0.2 eV, extrapolated to none. Periodic stacks of six close-packed layers of four atoms, with and without an intrinsic fault, have their atoms relaxed in a fixed cell, on a mesh of 15×15×5 k-points, or 17×17×6 in Cu. A solute's volume comes from the stress in a cube of 108 atoms, which the learned potential PET-OMat relaxes first. It has 6×6×6 k-points, or 3×3×3 where a solute off centre leaves too little symmetry, which moved three solutes' volumes by 0.3 to 0.8 Å³. Solutes from Ti to Co, Nb to Ru and Ta to Os are given a starting spin. If PET-OMat finds that a rattle lowers any stack with the solute, all four start from its rattled minima. Those stacks, and the ones with spin in Ag or Au, have 11×11×4 k-points, or 13×13×5 in Cu. Those with Fe or Co have 9×9×3, which moved their unrelaxed slopes by under 0.2 mJ/m². They are also relaxed from four random fillings of that atom's d shell, and the lowest state counts.", "check_against_measurements": {"summary": "Six pure metals' faults were compared with the medians of electron microscopy's values (among them Cockayne 1971, Stobbs 1971, Jenkins 1972, Carter 1977, Mills 1989 and Balk 2001), and the ratio between two of them was about 30% off. Five solutes' slopes were 1.6 mJ/m² off for each at.%, against 2.7 for predicting no change: Sn in Ag (Ruff 1967), and in Cu, where ours were all steeper, Al (Carter 1977 and others), Mn (Phil. Mag. A 56, 161, 1987), Zn (Howie 1961) and Ge (J. Phys. Soc. Japan 18 Suppl. II, 118, 1963), the last two being single alloys of 8 to 10 at.% that we set against other studies' pure Cu. A sixth, Mg in Al (Kritzinger 1967), whose measured change is within its own error, was missed by 36. Those slopes took the pure metal as the zero. After tests in thicker stacks the third layer replaced it, and the same five are then 0.95 mJ/m² off, which is no fresh test. Differences between solutes were tested only within Cu, while nothing checks a solute in Au or the added volume.", "properties": {"slope of the stacking-fault energy": {"bar": "missed, with an error of 1.6 mJ/m² on five solutes in Cu and Ag, which is just at the bar and beats the 2.7 of predicting no change, though counting an imprecise measurement in Al would make both about 15, and the slope's zero has since been changed", "least_change_taken_as_resolved": "2.4 mJ/m² per at.%"}}}, "limits": "All is at 0 K. The solute takes the place of a metal atom and lies at random, so it doesn't gather at the fault, and whether it would dissolve or precipitate isn't tested. Each solute has six images of itself two bond lengths away in its layer, with their spins parallel. The third layer is the slope's zero, which leaves out whatever the solute does from afar, as by swelling the lattice. For six solutes in Cu, five of them picked since their third layer lay far from the pure metal's value, stacks of twelve layers gave slopes within 1.0 mJ/m² of these with their own farthest layer as the zero, and within 2.6 with the pure metal as the zero. All four slopes that were checked in Cu were 0.4 to 1.2 mJ/m² too negative, so the sign of a slope smaller than that is unsure. Lower states are sought only in the stacks with Fe or Co, from four other starts, which may miss one. Any other cell with spin starts from one state.", "values": [{"property": "volume that one dissolved atom adds", "value": 9.811, "unit": "Å³"}, {"property": "stacking-fault energy of the pure metal", "value": 51.074, "unit": "mJ/m²"}, {"property": "slope of the stacking-fault energy", "value": -5.082, "unit": "mJ/m² per at.%"}], "report": "Cu is fcc here, with a = 3.577 Å and a bulk modulus of 163 GPa.\nIn the grain, In (in place of one Cu, 12 neighbours at 2.61 Å and the next at 3.59) changes the volume by +9.81 Å³, or +86% of one Cu atom's. The learned potential PET-OMat relaxed that cell, and r²SCAN's forces on it were too small to ask for a further step.\nAt 0 K, the intrinsic stacking fault of pure Cu costs 51.1 mJ/m². With In as a quarter of the first, second or third layer from the fault, it costs 4.2, 34.0 or 50.8. In so thin a stack the solute's images can shift all three alike, so the third is taken as the zero. A random solution has the first two's differences from it on both sides of the fault, so each at.% changes the fault's energy by -5.08 mJ/m².", "cells": [{"cell": "clean grain", "dft_version": "0.2.0", "k_mesh": [6, 6, 6], "energy_eV": -716173.368090774, "stress_GPa": [[-0.0239, 0.0, -0.0], [0.0, -0.0239, -0.0], [-0.0, -0.0, -0.0239]], "total_site_moment_bohr_magnetons": 0.0, "start_made_by": "the ideal lattice", "start_angstrom": {"symbols": ["Cu", "Cu", "Cu", "Cu", "Cu", "Cu", "Cu", "Cu", "Cu", "Cu", "Cu", "Cu", "Cu", "Cu", "Cu", "Cu", "Cu", "Cu", "Cu", "Cu", "Cu", "Cu", "Cu", "Cu", "Cu", "Cu", "Cu", "Cu", "Cu", "Cu", "Cu", "Cu", "Cu", "Cu", "Cu", "Cu", "Cu", "Cu", "Cu", "Cu", "Cu", "Cu", "Cu", "Cu", "Cu", "Cu", "Cu", "Cu", "Cu", "Cu", "Cu", "Cu", "Cu", "Cu", "Cu", "Cu", "Cu", "Cu", "Cu", "Cu", "Cu", "Cu", "Cu", "Cu", "Cu", "Cu", "Cu", "Cu", "Cu", "Cu", "Cu", "Cu", "Cu", "Cu", "Cu", "Cu", "Cu", "Cu", "Cu", "Cu", "Cu", "Cu", "Cu", "Cu", "Cu", "Cu", "Cu", "Cu", "Cu", "Cu", "Cu", "Cu", "Cu", "Cu", "Cu", "Cu", "Cu", "Cu", "Cu", "Cu", "Cu", "Cu", "Cu", "Cu", "Cu", "Cu", "Cu", "Cu"], "cell": [[10.7304, 0.0, 0.0], [0.0, 10.7304, 0.0], [0.0, 0.0, 10.7304]], "positions": [[0.0, 0.0, 0.0], [0.0, 1.7884, 1.7884], [1.7884, 0.0, 1.7884], [1.7884, 1.7884, 0.0], [0.0, 0.0, 3.5768], [0.0, 1.7884, 5.3652], [1.7884, 0.0, 5.3652], [1.7884, 1.7884, 3.5768], [0.0, 0.0, 7.1536], [0.0, 1.7884, 8.942], [1.7884, 0.0, 8.942], [1.7884, 1.7884, 7.1536], [0.0, 3.5768, 0.0], [0.0, 5.3652, 1.7884], [1.7884, 3.5768, 1.7884], [1.7884, 5.3652, 0.0], [0.0, 3.5768, 3.5768], [0.0, 5.3652, 5.3652], [1.7884, 3.5768, 5.3652], [1.7884, 5.3652, 3.5768], [0.0, 3.5768, 7.1536], [0.0, 5.3652, 8.942], [1.7884, 3.5768, 8.942], [1.7884, 5.3652, 7.1536], [0.0, 7.1536, 0.0], [0.0, 8.942, 1.7884], [1.7884, 7.1536, 1.7884], [1.7884, 8.942, 0.0], [0.0, 7.1536, 3.5768], [0.0, 8.942, 5.3652], [1.7884, 7.1536, 5.3652], [1.7884, 8.942, 3.5768], [0.0, 7.1536, 7.1536], [0.0, 8.942, 8.942], [1.7884, 7.1536, 8.942], [1.7884, 8.942, 7.1536], [3.5768, 0.0, 0.0], [3.5768, 1.7884, 1.7884], [5.3652, 0.0, 1.7884], [5.3652, 1.7884, 0.0], [3.5768, 0.0, 3.5768], [3.5768, 1.7884, 5.3652], [5.3652, 0.0, 5.3652], [5.3652, 1.7884, 3.5768], [3.5768, 0.0, 7.1536], [3.5768, 1.7884, 8.942], [5.3652, 0.0, 8.942], [5.3652, 1.7884, 7.1536], [3.5768, 3.5768, 0.0], [3.5768, 5.3652, 1.7884], [5.3652, 3.5768, 1.7884], [5.3652, 5.3652, 0.0], [3.5768, 3.5768, 3.5768], [3.5768, 5.3652, 5.3652], [5.3652, 3.5768, 5.3652], [5.3652, 5.3652, 3.5768], [3.5768, 3.5768, 7.1536], [3.5768, 5.3652, 8.942], [5.3652, 3.5768, 8.942], [5.3652, 5.3652, 7.1536], [3.5768, 7.1536, 0.0], [3.5768, 8.942, 1.7884], [5.3652, 7.1536, 1.7884], [5.3652, 8.942, 0.0], [3.5768, 7.1536, 3.5768], [3.5768, 8.942, 5.3652], [5.3652, 7.1536, 5.3652], [5.3652, 8.942, 3.5768], [3.5768, 7.1536, 7.1536], [3.5768, 8.942, 8.942], [5.3652, 7.1536, 8.942], [5.3652, 8.942, 7.1536], [7.1536, 0.0, 0.0], [7.1536, 1.7884, 1.7884], [8.942, 0.0, 1.7884], [8.942, 1.7884, 0.0], [7.1536, 0.0, 3.5768], [7.1536, 1.7884, 5.3652], [8.942, 0.0, 5.3652], [8.942, 1.7884, 3.5768], [7.1536, 0.0, 7.1536], [7.1536, 1.7884, 8.942], [8.942, 0.0, 8.942], [8.942, 1.7884, 7.1536], [7.1536, 3.5768, 0.0], [7.1536, 5.3652, 1.7884], [8.942, 3.5768, 1.7884], [8.942, 5.3652, 0.0], [7.1536, 3.5768, 3.5768], [7.1536, 5.3652, 5.3652], [8.942, 3.5768, 5.3652], [8.942, 5.3652, 3.5768], [7.1536, 3.5768, 7.1536], [7.1536, 5.3652, 8.942], [8.942, 3.5768, 8.942], [8.942, 5.3652, 7.1536], [7.1536, 7.1536, 0.0], [7.1536, 8.942, 1.7884], [8.942, 7.1536, 1.7884], [8.942, 8.942, 0.0], [7.1536, 7.1536, 3.5768], [7.1536, 8.942, 5.3652], [8.942, 7.1536, 5.3652], [8.942, 8.942, 3.5768], [7.1536, 7.1536, 7.1536], [7.1536, 8.942, 8.942], [8.942, 7.1536, 8.942], [8.942, 8.942, 7.1536]]}, "relaxed_by_dft_angstrom": {"symbols": ["Cu", "Cu", "Cu", "Cu", "Cu", "Cu", "Cu", "Cu", "Cu", "Cu", "Cu", "Cu", "Cu", "Cu", "Cu", "Cu", "Cu", "Cu", "Cu", "Cu", "Cu", "Cu", "Cu", "Cu", "Cu", "Cu", "Cu", "Cu", "Cu", "Cu", "Cu", "Cu", "Cu", "Cu", "Cu", "Cu", "Cu", "Cu", "Cu", "Cu", "Cu", "Cu", "Cu", "Cu", "Cu", "Cu", "Cu", "Cu", "Cu", "Cu", "Cu", "Cu", "Cu", "Cu", "Cu", "Cu", "Cu", "Cu", "Cu", "Cu", "Cu", "Cu", "Cu", "Cu", "Cu", "Cu", "Cu", "Cu", "Cu", "Cu", "Cu", "Cu", "Cu", "Cu", "Cu", "Cu", "Cu", "Cu", "Cu", "Cu", "Cu", "Cu", "Cu", "Cu", "Cu", "Cu", "Cu", "Cu", "Cu", "Cu", "Cu", "Cu", "Cu", "Cu", "Cu", "Cu", "Cu", "Cu", "Cu", "Cu", "Cu", "Cu", "Cu", "Cu", "Cu", "Cu", "Cu", "Cu"], "cell": [[10.7304, 0.0, 0.0], [0.0, 10.7304, 0.0], [0.0, 0.0, 10.7304]], "positions": [[-0.0, -0.0, -0.0], [-0.0, 1.7884, 1.7884], [1.7884, -0.0, 1.7884], [1.7884, 1.7884, -0.0], [-0.0, -0.0, 3.5768], [-0.0, 1.7884, 5.3652], [1.7884, -0.0, 5.3652], [1.7884, 1.7884, 3.5768], [-0.0, -0.0, 7.1536], [-0.0, 1.7884, 8.942], [1.7884, -0.0, 8.942], [1.7884, 1.7884, 7.1536], [-0.0, 3.5768, -0.0], [-0.0, 5.3652, 1.7884], [1.7884, 3.5768, 1.7884], [1.7884, 5.3652, -0.0], [-0.0, 3.5768, 3.5768], [-0.0, 5.3652, 5.3652], [1.7884, 3.5768, 5.3652], [1.7884, 5.3652, 3.5768], [-0.0, 3.5768, 7.1536], [-0.0, 5.3652, 8.942], [1.7884, 3.5768, 8.942], [1.7884, 5.3652, 7.1536], [-0.0, 7.1536, -0.0], [-0.0, 8.942, 1.7884], [1.7884, 7.1536, 1.7884], [1.7884, 8.942, -0.0], [-0.0, 7.1536, 3.5768], [-0.0, 8.942, 5.3652], [1.7884, 7.1536, 5.3652], [1.7884, 8.942, 3.5768], [-0.0, 7.1536, 7.1536], [-0.0, 8.942, 8.942], [1.7884, 7.1536, 8.942], [1.7884, 8.942, 7.1536], [3.5768, -0.0, -0.0], [3.5768, 1.7884, 1.7884], [5.3652, -0.0, 1.7884], [5.3652, 1.7884, -0.0], [3.5768, -0.0, 3.5768], [3.5768, 1.7884, 5.3652], [5.3652, -0.0, 5.3652], [5.3652, 1.7884, 3.5768], [3.5768, -0.0, 7.1536], [3.5768, 1.7884, 8.942], [5.3652, -0.0, 8.942], [5.3652, 1.7884, 7.1536], [3.5768, 3.5768, -0.0], [3.5768, 5.3652, 1.7884], [5.3652, 3.5768, 1.7884], [5.3652, 5.3652, -0.0], [3.5768, 3.5768, 3.5768], [3.5768, 5.3652, 5.3652], [5.3652, 3.5768, 5.3652], [5.3652, 5.3652, 3.5768], [3.5768, 3.5768, 7.1536], [3.5768, 5.3652, 8.942], [5.3652, 3.5768, 8.942], [5.3652, 5.3652, 7.1536], [3.5768, 7.1536, -0.0], [3.5768, 8.942, 1.7884], [5.3652, 7.1536, 1.7884], [5.3652, 8.942, -0.0], [3.5768, 7.1536, 3.5768], [3.5768, 8.942, 5.3652], [5.3652, 7.1536, 5.3652], [5.3652, 8.942, 3.5768], [3.5768, 7.1536, 7.1536], [3.5768, 8.942, 8.942], [5.3652, 7.1536, 8.942], [5.3652, 8.942, 7.1536], [7.1536, -0.0, -0.0], [7.1536, 1.7884, 1.7884], [8.942, -0.0, 1.7884], [8.942, 1.7884, -0.0], [7.1536, -0.0, 3.5768], [7.1536, 1.7884, 5.3652], [8.942, -0.0, 5.3652], [8.942, 1.7884, 3.5768], [7.1536, -0.0, 7.1536], [7.1536, 1.7884, 8.942], [8.942, -0.0, 8.942], [8.942, 1.7884, 7.1536], [7.1536, 3.5768, -0.0], [7.1536, 5.3652, 1.7884], [8.942, 3.5768, 1.7884], [8.942, 5.3652, -0.0], [7.1536, 3.5768, 3.5768], [7.1536, 5.3652, 5.3652], [8.942, 3.5768, 5.3652], [8.942, 5.3652, 3.5768], [7.1536, 3.5768, 7.1536], [7.1536, 5.3652, 8.942], [8.942, 3.5768, 8.942], [8.942, 5.3652, 7.1536], [7.1536, 7.1536, -0.0], [7.1536, 8.942, 1.7884], [8.942, 7.1536, 1.7884], [8.942, 8.942, -0.0], [7.1536, 7.1536, 3.5768], [7.1536, 8.942, 5.3652], [8.942, 7.1536, 5.3652], [8.942, 8.942, 3.5768], [7.1536, 7.1536, 7.1536], [7.1536, 8.942, 8.942], [8.942, 7.1536, 8.942], [8.942, 8.942, 7.1536]]}}, {"cell": "grain with one In", "site": "in place of one Cu, 12 neighbours at 2.61 Å and the next at 3.59", "energy_from_the_grain_eV": 0.0, "k_mesh": [6, 6, 6], "energy_eV": -715153.5686768114, "stress_GPa": [[-1.3198, 0.0, -0.0], [0.0, -1.3198, -0.0], [-0.0, -0.0, -1.3198]], "total_site_moment_bohr_magnetons": 0.0, "start_made_by": "relaxation in the learned potential PET-OMat", "start_angstrom": {"symbols": ["In", "Cu", "Cu", "Cu", "Cu", "Cu", "Cu", "Cu", "Cu", "Cu", "Cu", "Cu", "Cu", "Cu", "Cu", "Cu", "Cu", "Cu", "Cu", "Cu", "Cu", "Cu", "Cu", "Cu", "Cu", "Cu", "Cu", "Cu", "Cu", "Cu", "Cu", "Cu", "Cu", "Cu", "Cu", "Cu", "Cu", "Cu", "Cu", "Cu", "Cu", "Cu", "Cu", "Cu", "Cu", "Cu", "Cu", "Cu", "Cu", "Cu", "Cu", "Cu", "Cu", "Cu", "Cu", "Cu", "Cu", "Cu", "Cu", "Cu", "Cu", "Cu", "Cu", "Cu", "Cu", "Cu", "Cu", "Cu", "Cu", "Cu", "Cu", "Cu", "Cu", "Cu", "Cu", "Cu", "Cu", "Cu", "Cu", "Cu", "Cu", "Cu", "Cu", "Cu", "Cu", "Cu", "Cu", "Cu", "Cu", "Cu", "Cu", "Cu", "Cu", "Cu", "Cu", "Cu", "Cu", "Cu", "Cu", "Cu", "Cu", "Cu", "Cu", "Cu", "Cu", "Cu", "Cu", "Cu"], "cell": [[10.7304, 0.0, 0.0], [0.0, 10.7304, 0.0], [0.0, 0.0, 10.7304]], "positions": [[0.001142, 0.002503, 0.005775], [0.001142, 1.851136, 1.854408], [1.849774, 0.002503, 1.854408], [1.849774, 1.851136, 0.005775], [0.001142, 0.002503, 3.59202], [0.001142, 1.795147, 5.370975], [1.793785, 0.002503, 5.370975], [1.800286, 1.801647, 3.598703], [0.001142, 0.002503, 7.14993], [0.001142, 1.851136, 8.887542], [1.849774, 0.002503, 8.887542], [1.800286, 1.801647, 7.143247], [0.001142, 3.588748, 0.005775], [0.001142, 5.367703, 1.798419], [1.800286, 3.595431, 1.804919], [1.793785, 5.367703, 0.005775], [0.001142, 3.597992, 3.601264], [0.001142, 5.367703, 5.370975], [1.795733, 3.585679, 5.370975], [1.795733, 5.367703, 3.588951], [0.001142, 3.597992, 7.140686], [0.001142, 5.367703, 8.943532], [1.800286, 3.595431, 8.937031], [1.795733, 5.367703, 7.152999], [0.001142, 7.146658, 0.005775], [0.001142, 8.884271, 1.854408], [1.800286, 7.139975, 1.804919], [1.849774, 8.884271, 0.005775], [0.001142, 7.137414, 3.601264], [0.001142, 8.94026, 5.370975], [1.795733, 7.149727, 5.370975], [1.800286, 8.933759, 3.598703], [0.001142, 7.137414, 7.140686], [0.001142, 8.884271, 8.887542], [1.800286, 7.139975, 8.937031], [1.800286, 8.933759, 7.143247], [3.587386, 0.002503, 0.005775], [3.59407, 1.801647, 1.804919], [5.366342, 0.002503, 1.798419], [5.366342, 1.795147, 0.005775], [3.59663, 0.002503, 3.601264], [3.584317, 1.797095, 5.370975], [5.366342, 0.002503, 5.370975], [5.366342, 1.797095, 3.588951], [3.59663, 0.002503, 7.140686], [3.59407, 1.801647, 8.937031], [5.366342, 0.002503, 8.943532], [5.366342, 1.797095, 7.152999], [3.59663, 3.597992, 0.005775], [3.584317, 5.367703, 1.800367], [5.366342, 3.585679, 1.800367], [5.366342, 5.367703, 0.005775], [3.583712, 3.585074, 3.588346], [3.582365, 5.367703, 5.370975], [5.366342, 3.583726, 5.370975], [5.366342, 5.367703, 3.586998], [3.583712, 3.585074, 7.153605], [3.584317, 5.367703, 8.941583], [5.366342, 3.585679, 8.941583], [5.366342, 5.367703, 7.154952], [3.59663, 7.137414, 0.005775], [3.59407, 8.933759, 1.804919], [5.366342, 7.149727, 1.800367], [5.366342, 8.94026, 0.005775], [3.583712, 7.150333, 3.588346], [3.584317, 8.938311, 5.370975], [5.366342, 7.15168, 5.370975], [5.366342, 8.938311, 3.588951], [3.583712, 7.150333, 7.153605], [3.59407, 8.933759, 8.937031], [5.366342, 7.149727, 8.941583], [5.366342, 8.938311, 7.152999], [7.145297, 0.002503, 0.005775], [7.138613, 1.801647, 1.804919], [8.882909, 0.002503, 1.854408], [8.882909, 1.851136, 0.005775], [7.136053, 0.002503, 3.601264], [7.148366, 1.797095, 5.370975], [8.938898, 0.002503, 5.370975], [8.932397, 1.801647, 3.598703], [7.136053, 0.002503, 7.140686], [7.138613, 1.801647, 8.937031], [8.882909, 0.002503, 8.887542], [8.932397, 1.801647, 7.143247], [7.136053, 3.597992, 0.005775], [7.148366, 5.367703, 1.800367], [8.932397, 3.595431, 1.804919], [8.938898, 5.367703, 0.005775], [7.148971, 3.585074, 3.588346], [7.150319, 5.367703, 5.370975], [8.93695, 3.585679, 5.370975], [8.93695, 5.367703, 3.588951], [7.148971, 3.585074, 7.153605], [7.148366, 5.367703, 8.941583], [8.932397, 3.595431, 8.937031], [8.93695, 5.367703, 7.152999], [7.136053, 7.137414, 0.005775], [7.138613, 8.933759, 1.804919], [8.932397, 7.139975, 1.804919], [8.882909, 8.884271, 0.005775], [7.148971, 7.150333, 3.588346], [7.148366, 8.938311, 5.370975], [8.93695, 7.149727, 5.370975], [8.932397, 8.933759, 3.598703], [7.148971, 7.150333, 7.153605], [7.138613, 8.933759, 8.937031], [8.932397, 7.139975, 8.937031], [8.932397, 8.933759, 7.143247]]}, "relaxed_by_dft_angstrom": {"symbols": ["In", "Cu", "Cu", "Cu", "Cu", "Cu", "Cu", "Cu", "Cu", "Cu", "Cu", "Cu", "Cu", "Cu", "Cu", "Cu", "Cu", "Cu", "Cu", "Cu", "Cu", "Cu", "Cu", "Cu", "Cu", "Cu", "Cu", "Cu", "Cu", "Cu", "Cu", "Cu", "Cu", "Cu", "Cu", "Cu", "Cu", "Cu", "Cu", "Cu", "Cu", "Cu", "Cu", "Cu", "Cu", "Cu", "Cu", "Cu", "Cu", "Cu", "Cu", "Cu", "Cu", "Cu", "Cu", "Cu", "Cu", "Cu", "Cu", "Cu", "Cu", "Cu", "Cu", "Cu", "Cu", "Cu", "Cu", "Cu", "Cu", "Cu", "Cu", "Cu", "Cu", "Cu", "Cu", "Cu", "Cu", "Cu", "Cu", "Cu", "Cu", "Cu", "Cu", "Cu", "Cu", "Cu", "Cu", "Cu", "Cu", "Cu", "Cu", "Cu", "Cu", "Cu", "Cu", "Cu", "Cu", "Cu", "Cu", "Cu", "Cu", "Cu", "Cu", "Cu", "Cu", "Cu", "Cu", "Cu"], "cell": [[10.7304, 0.0, 0.0], [0.0, 10.7304, 0.0], [0.0, 0.0, 10.7304]], "positions": [[0.001142, 0.002503, 0.005775], [0.001142, 1.851136, 1.854408], [1.849774, 0.002503, 1.854408], [1.849774, 1.851136, 0.005775], [0.001142, 0.002503, 3.59202], [0.001142, 1.795147, 5.370975], [1.793785, 0.002503, 5.370975], [1.800286, 1.801647, 3.598703], [0.001142, 0.002503, 7.14993], [0.001142, 1.851136, 8.887542], [1.849774, 0.002503, 8.887542], [1.800286, 1.801647, 7.143247], [0.001142, 3.588748, 0.005775], [0.001142, 5.367703, 1.798419], [1.800286, 3.595431, 1.804919], [1.793785, 5.367703, 0.005775], [0.001142, 3.597992, 3.601264], [0.001142, 5.367703, 5.370975], [1.795734, 3.585679, 5.370975], [1.795734, 5.367703, 3.588951], [0.001142, 3.597992, 7.140686], [0.001142, 5.367703, 8.943532], [1.800286, 3.595431, 8.937031], [1.795734, 5.367703, 7.152999], [0.001142, 7.146658, 0.005775], [0.001142, 8.88427, 1.854408], [1.800286, 7.139975, 1.804919], [1.849774, 8.88427, 0.005775], [0.001142, 7.137414, 3.601264], [0.001142, 8.94026, 5.370975], [1.795734, 7.149727, 5.370975], [1.800286, 8.933759, 3.598703], [0.001142, 7.137414, 7.140686], [0.001142, 8.88427, 8.887542], [1.800286, 7.139975, 8.937031], [1.800286, 8.933759, 7.143247], [3.587387, 0.002503, 0.005775], [3.59407, 1.801647, 1.804919], [5.366342, 0.002503, 1.798419], [5.366342, 1.795147, 0.005775], [3.596631, 0.002503, 3.601264], [3.584318, 1.797095, 5.370975], [5.366342, 0.002503, 5.370975], [5.366342, 1.797095, 3.588951], [3.596631, 0.002503, 7.140686], [3.59407, 1.801647, 8.937031], [5.366342, 0.002503, 8.943532], [5.366342, 1.797095, 7.152999], [3.596631, 3.597992, 0.005775], [3.584318, 5.367703, 1.800367], [5.366342, 3.585679, 1.800367], [5.366342, 5.367703, 0.005775], [3.583712, 3.585074, 3.588346], [3.582365, 5.367703, 5.370975], [5.366342, 3.583726, 5.370975], [5.366342, 5.367703, 3.586998], [3.583712, 3.585074, 7.153605], [3.584318, 5.367703, 8.941583], [5.366342, 3.585679, 8.941583], [5.366342, 5.367703, 7.154952], [3.596631, 7.137414, 0.005775], [3.59407, 8.933759, 1.804919], [5.366342, 7.149727, 1.800367], [5.366342, 8.94026, 0.005775], [3.583712, 7.150333, 3.588346], [3.584318, 8.938311, 5.370975], [5.366342, 7.15168, 5.370975], [5.366342, 8.938311, 3.588951], [3.583712, 7.150333, 7.153605], [3.59407, 8.933759, 8.937031], [5.366342, 7.149727, 8.941583], [5.366342, 8.938311, 7.152999], [7.145297, 0.002503, 0.005775], [7.138614, 1.801647, 1.804919], [8.882909, 0.002503, 1.854408], [8.882909, 1.851136, 0.005775], [7.136053, 0.002503, 3.601264], [7.148366, 1.797095, 5.370975], [8.938898, 0.002503, 5.370975], [8.932398, 1.801647, 3.598703], [7.136053, 0.002503, 7.140686], [7.138614, 1.801647, 8.937031], [8.882909, 0.002503, 8.887542], [8.932398, 1.801647, 7.143247], [7.136053, 3.597992, 0.005775], [7.148366, 5.367703, 1.800367], [8.932398, 3.595431, 1.804919], [8.938898, 5.367703, 0.005775], [7.148971, 3.585074, 3.588346], [7.150319, 5.367703, 5.370975], [8.93695, 3.585679, 5.370975], [8.93695, 5.367703, 3.588951], [7.148971, 3.585074, 7.153605], [7.148366, 5.367703, 8.941583], [8.932398, 3.595431, 8.937031], [8.93695, 5.367703, 7.152999], [7.136053, 7.137414, 0.005775], [7.138614, 8.933759, 1.804919], [8.932398, 7.139975, 1.804919], [8.882909, 8.88427, 0.005775], [7.148971, 7.150333, 3.588346], [7.148366, 8.938311, 5.370975], [8.93695, 7.149727, 5.370975], [8.932398, 8.933759, 3.598703], [7.148971, 7.150333, 7.153605], [7.138614, 8.933759, 8.937031], [8.932398, 7.139975, 8.937031], [8.932398, 8.933759, 7.143247]]}}, {"cell": "close-packed stack, pure, with no fault", "dft_version": "0.2.0", "k_mesh": [17, 17, 6], "energy_eV": -159149.63501118048, "stress_GPa": [[0.0188, -0.0, 0.0], [-0.0, 0.0188, -0.0], [0.0, -0.0, -0.026]], "total_site_moment_bohr_magnetons": 0.0, "start_made_by": "the ideal lattice", "start_angstrom": {"symbols": ["Cu", "Cu", "Cu", "Cu", "Cu", "Cu", "Cu", "Cu", "Cu", "Cu", "Cu", "Cu", "Cu", "Cu", "Cu", "Cu", "Cu", "Cu", "Cu", "Cu", "Cu", "Cu", "Cu", "Cu"], "cell": [[5.058642, -0.0, 0.0], [2.529321, 4.380912, 0.0], [0.0, -0.0, 12.391091]], "positions": [[0.0, 0.0, 0.0], [1.26466, 2.190456, 0.0], [2.529321, -0.0, 0.0], [3.793981, 2.190456, 0.0], [1.26466, 0.730152, 2.065182], [2.529321, 2.920608, 2.065182], [3.793981, 0.730152, 2.065182], [5.058642, 2.920608, 2.065182], [2.529321, 1.460304, 4.130364], [3.793981, 3.65076, 4.130364], [5.058642, 1.460304, 4.130364], [6.323302, 3.65076, 4.130364], [3.793981, 2.190456, 6.195546], [2.529321, -0.0, 6.195546], [1.26466, 2.190456, 6.195546], [0.0, -0.0, 6.195546], [5.058642, 2.920608, 8.260728], [3.793981, 0.730152, 8.260728], [2.529321, 2.920608, 8.260728], [1.26466, 0.730152, 8.260728], [6.323302, 3.65076, 10.32591], [5.058642, 1.460304, 10.32591], [3.793981, 3.65076, 10.32591], [2.529321, 1.460304, 10.32591]]}, "relaxed_by_dft_angstrom": {"symbols": ["Cu", "Cu", "Cu", "Cu", "Cu", "Cu", "Cu", "Cu", "Cu", "Cu", "Cu", "Cu", "Cu", "Cu", "Cu", "Cu", "Cu", "Cu", "Cu", "Cu", "Cu", "Cu", "Cu", "Cu"], "cell": [[5.058642, 0.0, 0.0], [2.529321, 4.380912, 0.0], [0.0, 0.0, 12.391091]], "positions": [[-0.0, -0.0, 0.0], [1.26466, 2.190456, 0.0], [2.529321, -0.0, 0.0], [3.793981, 2.190456, 0.0], [1.26466, 0.730152, 2.065182], [2.529321, 2.920608, 2.065182], [3.793981, 0.730152, 2.065182], [5.058642, 2.920608, 2.065182], [2.529321, 1.460304, 4.130364], [3.793981, 3.65076, 4.130364], [5.058642, 1.460304, 4.130364], [6.323302, 3.65076, 4.130364], [3.793981, 2.190456, 6.195546], [2.529321, -0.0, 6.195546], [1.26466, 2.190456, 6.195546], [-0.0, -0.0, 6.195546], [5.058642, 2.920608, 8.260728], [3.793981, 0.730152, 8.260728], [2.529321, 2.920608, 8.260728], [1.26466, 0.730152, 8.260728], [6.323302, 3.65076, 10.32591], [5.058642, 1.460304, 10.32591], [3.793981, 3.65076, 10.32591], [2.529321, 1.460304, 10.32591]]}}, {"cell": "close-packed stack, pure, with a fault", "dft_version": "0.2.0", "k_mesh": [17, 17, 6], "energy_eV": -159149.56436518327, "stress_GPa": [[0.0863, -0.001, 0.0045], [-0.001, 0.0851, -0.0026], [0.0045, -0.0026, -0.3107]], "total_site_moment_bohr_magnetons": 0.0, "start_made_by": "the ideal lattice", "start_angstrom": {"symbols": ["Cu", "Cu", "Cu", "Cu", "Cu", "Cu", "Cu", "Cu", "Cu", "Cu", "Cu", "Cu", "Cu", "Cu", "Cu", "Cu", "Cu", "Cu", "Cu", "Cu", "Cu", "Cu", "Cu", "Cu"], "cell": [[5.058642, -0.0, 0.0], [2.529321, 4.380912, 0.0], [-1.26466, 0.730152, 12.391091]], "positions": [[0.0, 0.0, 0.0], [1.26466, 2.190456, 0.0], [2.529321, -0.0, 0.0], [3.793981, 2.190456, 0.0], [1.26466, 0.730152, 2.065182], [2.529321, 2.920608, 2.065182], [3.793981, 0.730152, 2.065182], [5.058642, 2.920608, 2.065182], [2.529321, 1.460304, 4.130364], [3.793981, 3.65076, 4.130364], [5.058642, 1.460304, 4.130364], [6.323302, 3.65076, 4.130364], [3.793981, 2.190456, 6.195546], [5.058642, 4.380912, 6.195546], [1.26466, 2.190456, 6.195546], [2.529321, 4.380912, 6.195546], [5.058642, 2.920608, 8.260728], [3.793981, 0.730152, 8.260728], [2.529321, 2.920608, 8.260728], [1.26466, 0.730152, 8.260728], [1.26466, 3.65076, 10.32591], [0.0, 1.460304, 10.32591], [3.793981, 3.65076, 10.32591], [2.529321, 1.460304, 10.32591]]}, "relaxed_by_dft_angstrom": {"symbols": ["Cu", "Cu", "Cu", "Cu", "Cu", "Cu", "Cu", "Cu", "Cu", "Cu", "Cu", "Cu", "Cu", "Cu", "Cu", "Cu", "Cu", "Cu", "Cu", "Cu", "Cu", "Cu", "Cu", "Cu"], "cell": [[5.058642, 0.0, 0.0], [2.529321, 4.380912, 0.0], [-1.26466, 0.730152, 12.391091]], "positions": [[2.9e-05, -1.7e-05, 0.003569], [1.264689, 2.190439, 0.003569], [2.52935, -1.7e-05, 0.003569], [3.79401, 2.190439, 0.003569], [1.264682, 0.730139, 2.069665], [2.529342, 2.920595, 2.069665], [3.794003, 0.730139, 2.069665], [5.058663, 2.920595, 2.069665], [2.52933, 1.460299, 4.131481], [3.793991, 3.650755, 4.131481], [5.058651, 1.460299, 4.131481], [6.323312, 3.650755, 4.131481], [3.793972, 2.190461, 6.194429], [5.058632, 4.380917, 6.194429], [1.264651, 2.190461, 6.194429], [2.529311, 4.380917, 6.194429], [5.05862, 2.920621, 8.256245], [3.79396, 0.730165, 8.256245], [2.529299, 2.920621, 8.256245], [1.264639, 0.730165, 8.256245], [1.264631, 3.650777, 10.322341], [-2.9e-05, 1.460321, 10.322341], [3.793952, 3.650777, 10.322341], [2.529292, 1.460321, 10.322341]]}}, {"cell": "close-packed stack, one In, with no fault", "k_mesh": [17, 17, 6], "energy_eV": -158129.80726713853, "stress_GPa": [[-0.1781, 0.0, -0.0], [0.0, -0.1781, -0.0], [-0.0, -0.0, 0.0676]], "total_site_moment_bohr_magnetons": 0.0, "start_made_by": "the ideal lattice", "start_angstrom": {"symbols": ["In", "Cu", "Cu", "Cu", "Cu", "Cu", "Cu", "Cu", "Cu", "Cu", "Cu", "Cu", "Cu", "Cu", "Cu", "Cu", "Cu", "Cu", "Cu", "Cu", "Cu", "Cu", "Cu", "Cu"], "cell": [[5.118039, 0.0, 0.0], [2.559019, 4.432352, 0.0], [0.0, 0.0, 12.536584]], "positions": [[0.0, 0.0, 0.0], [1.27951, 2.216176, 0.0], [2.559019, 0.0, 0.0], [3.838529, 2.216176, 0.0], [1.27951, 0.738725, 2.089431], [2.559019, 2.954901, 2.089431], [3.838529, 0.738725, 2.089431], [5.118039, 2.954901, 2.089431], [2.559019, 1.477451, 4.178861], [3.838529, 3.693626, 4.178861], [5.118039, 1.477451, 4.178861], [6.397549, 3.693626, 4.178861], [3.838529, 2.216176, 6.268292], [2.559019, 0.0, 6.268292], [1.27951, 2.216176, 6.268292], [0.0, 0.0, 6.268292], [5.118039, 2.954901, 8.357722], [3.838529, 0.738725, 8.357722], [2.559019, 2.954901, 8.357722], [1.27951, 0.738725, 8.357722], [6.397549, 3.693626, 10.447153], [5.118039, 1.477451, 10.447153], [3.838529, 3.693626, 10.447153], [2.559019, 1.477451, 10.447153]]}, "relaxed_by_dft_angstrom": {"symbols": ["In", "Cu", "Cu", "Cu", "Cu", "Cu", "Cu", "Cu", "Cu", "Cu", "Cu", "Cu", "Cu", "Cu", "Cu", "Cu", "Cu", "Cu", "Cu", "Cu", "Cu", "Cu", "Cu", "Cu"], "cell": [[5.118039, 0.0, 0.0], [2.559019, 4.432352, 0.0], [0.0, 0.0, 12.536584]], "positions": [[0.0, -0.0, -0.0], [1.27951, 2.216176, -0.0], [2.55902, -0.0, -0.0], [3.838529, 2.216176, -0.0], [1.305259, 0.753591, 2.187237], [2.559019, 2.925169, 2.187237], [3.81278, 0.753591, 2.187237], [5.118039, 2.954901, 2.116264], [2.559019, 1.477451, 4.237008], [3.842217, 3.691497, 4.211202], [5.118039, 1.481709, 4.211202], [6.39386, 3.691497, 4.211202], [3.838529, 2.216176, 6.268292], [2.55902, -0.0, 6.268292], [1.27951, 2.216176, 6.268292], [0.0, -0.0, 6.268292], [5.118039, 2.954901, 8.299576], [3.834841, 0.740854, 8.325381], [2.559019, 2.950643, 8.325381], [1.283198, 0.740854, 8.325381], [6.371799, 3.67876, 10.349347], [5.118039, 1.507183, 10.349347], [3.864278, 3.67876, 10.349347], [2.559019, 1.477451, 10.42032]]}}, {"cell": "close-packed stack, one In in layer 1 from a fault", "k_mesh": [17, 17, 6], "energy_eV": -158129.80138769926, "stress_GPa": [[-0.0693, -0.0013, -0.0099], [-0.0013, -0.0708, 0.0057], [-0.0099, 0.0057, -0.0158]], "total_site_moment_bohr_magnetons": 0.0, "start_made_by": "the ideal lattice", "start_angstrom": {"symbols": ["In", "Cu", "Cu", "Cu", "Cu", "Cu", "Cu", "Cu", "Cu", "Cu", "Cu", "Cu", "Cu", "Cu", "Cu", "Cu", "Cu", "Cu", "Cu", "Cu", "Cu", "Cu", "Cu", "Cu"], "cell": [[5.118039, 0.0, 0.0], [2.559019, 4.432352, 0.0], [-1.27951, 0.738725, 12.536584]], "positions": [[0.0, 0.0, 0.0], [1.27951, 2.216176, 0.0], [2.559019, 0.0, 0.0], [3.838529, 2.216176, 0.0], [1.27951, 0.738725, 2.089431], [2.559019, 2.954901, 2.089431], [3.838529, 0.738725, 2.089431], [5.118039, 2.954901, 2.089431], [2.559019, 1.477451, 4.178861], [3.838529, 3.693626, 4.178861], [5.118039, 1.477451, 4.178861], [6.397549, 3.693626, 4.178861], [3.838529, 2.216176, 6.268292], [5.118039, 4.432352, 6.268292], [1.27951, 2.216176, 6.268292], [2.559019, 4.432352, 6.268292], [5.118039, 2.954901, 8.357722], [3.838529, 0.738725, 8.357722], [2.559019, 2.954901, 8.357722], [1.27951, 0.738725, 8.357722], [1.27951, 3.693626, 10.447153], [-0.0, 1.477451, 10.447153], [3.838529, 3.693626, 10.447153], [2.559019, 1.477451, 10.447153]]}, "relaxed_by_dft_angstrom": {"symbols": ["In", "Cu", "Cu", "Cu", "Cu", "Cu", "Cu", "Cu", "Cu", "Cu", "Cu", "Cu", "Cu", "Cu", "Cu", "Cu", "Cu", "Cu", "Cu", "Cu", "Cu", "Cu", "Cu", "Cu"], "cell": [[5.118039, 0.0, 0.0], [2.559019, 4.432352, 0.0], [-1.27951, 0.738725, 12.536584]], "positions": [[-0.000269, 0.000156, -0.00047], [1.288352, 2.211071, 0.002648], [2.5589, 0.01043, 0.003709], [3.829436, 2.211065, 0.003709], [1.305082, 0.753865, 2.189797], [2.558694, 2.925185, 2.189797], [3.81305, 0.753436, 2.191119], [5.11822, 2.954797, 2.113113], [2.558429, 1.477792, 4.241082], [3.843426, 3.690799, 4.208866], [5.118599, 1.483243, 4.211116], [6.392812, 3.690245, 4.211116], [3.841115, 2.21787, 6.269125], [5.117864, 4.429265, 6.269125], [1.277, 2.217625, 6.273691], [2.559282, 4.4322, 6.260565], [5.111541, 2.958653, 8.319307], [3.839089, 0.738402, 8.314521], [2.565246, 2.959166, 8.315301], [1.27893, 0.7312, 8.315301], [1.280103, 3.665572, 10.347691], [0.024592, 1.490963, 10.347691], [3.838237, 3.693795, 10.421062], [2.534812, 1.491426, 10.346852]]}}, {"cell": "close-packed stack, one In in layer 2 from a fault", "k_mesh": [17, 17, 6], "energy_eV": -158129.75915852655, "stress_GPa": [[-0.1085, 0.0001, -0.0089], [0.0001, -0.1084, 0.0051], [-0.0089, 0.0051, -0.0962]], "total_site_moment_bohr_magnetons": 0.0, "start_made_by": "the ideal lattice", "start_angstrom": {"symbols": ["Cu", "Cu", "Cu", "Cu", "In", "Cu", "Cu", "Cu", "Cu", "Cu", "Cu", "Cu", "Cu", "Cu", "Cu", "Cu", "Cu", "Cu", "Cu", "Cu", "Cu", "Cu", "Cu", "Cu"], "cell": [[5.118039, 0.0, 0.0], [2.559019, 4.432352, 0.0], [-1.27951, 0.738725, 12.536584]], "positions": [[0.0, 0.0, 0.0], [1.27951, 2.216176, 0.0], [2.559019, 0.0, 0.0], [3.838529, 2.216176, 0.0], [1.27951, 0.738725, 2.089431], [2.559019, 2.954901, 2.089431], [3.838529, 0.738725, 2.089431], [5.118039, 2.954901, 2.089431], [2.559019, 1.477451, 4.178861], [3.838529, 3.693626, 4.178861], [5.118039, 1.477451, 4.178861], [6.397549, 3.693626, 4.178861], [3.838529, 2.216176, 6.268292], [5.118039, 4.432352, 6.268292], [1.27951, 2.216176, 6.268292], [2.559019, 4.432352, 6.268292], [5.118039, 2.954901, 8.357722], [3.838529, 0.738725, 8.357722], [2.559019, 2.954901, 8.357722], [1.27951, 0.738725, 8.357722], [1.27951, 3.693626, 10.447153], [-0.0, 1.477451, 10.447153], [3.838529, 3.693626, 10.447153], [2.559019, 1.477451, 10.447153]]}, "relaxed_by_dft_angstrom": {"symbols": ["Cu", "Cu", "Cu", "Cu", "In", "Cu", "Cu", "Cu", "Cu", "Cu", "Cu", "Cu", "Cu", "Cu", "Cu", "Cu", "Cu", "Cu", "Cu", "Cu", "Cu", "Cu", "Cu", "Cu"], "cell": [[5.118039, 0.0, 0.0], [2.559019, 4.432352, 0.0], [-1.27951, 0.738725, 12.536584]], "positions": [[-0.025727, -0.014477, -0.09287], [1.279183, 2.245695, -0.09287], [2.584584, -0.01476, -0.093362], [3.838601, 2.216134, -0.026509], [1.279582, 0.738683, 2.089825], [2.559388, 2.954689, 2.093161], [3.838543, 0.739296, 2.093212], [5.117551, 2.954604, 2.093212], [2.584907, 1.492576, 4.276731], [3.838374, 3.663645, 4.276731], [5.091923, 1.492529, 4.276565], [6.397371, 3.693729, 4.205607], [3.838758, 2.216044, 6.327886], [5.122141, 4.429983, 6.299135], [1.279284, 2.220877, 6.298417], [2.554835, 4.430197, 6.298417], [5.12071, 2.956109, 8.357114], [3.838819, 0.735808, 8.357114], [2.556521, 2.956344, 8.354436], [1.279375, 0.738803, 8.349507], [1.285475, 3.690182, 10.408524], [0.000502, 1.47716, 10.40685], [3.833049, 3.690723, 10.404499], [2.558794, 1.483648, 10.404499]]}}, {"cell": "close-packed stack, one In in layer 3 from a fault", "k_mesh": [17, 17, 6], "energy_eV": -158129.7353003115, "stress_GPa": [[-0.1129, 0.0018, -0.0084], [0.0018, -0.1109, 0.0048], [-0.0084, 0.0048, -0.1913]], "total_site_moment_bohr_magnetons": 0.0, "start_made_by": "the ideal lattice", "start_angstrom": {"symbols": ["Cu", "Cu", "Cu", "Cu", "Cu", "Cu", "Cu", "Cu", "In", "Cu", "Cu", "Cu", "Cu", "Cu", "Cu", "Cu", "Cu", "Cu", "Cu", "Cu", "Cu", "Cu", "Cu", "Cu"], "cell": [[5.118039, 0.0, 0.0], [2.559019, 4.432352, 0.0], [-1.27951, 0.738725, 12.536584]], "positions": [[0.0, 0.0, 0.0], [1.27951, 2.216176, 0.0], [2.559019, 0.0, 0.0], [3.838529, 2.216176, 0.0], [1.27951, 0.738725, 2.089431], [2.559019, 2.954901, 2.089431], [3.838529, 0.738725, 2.089431], [5.118039, 2.954901, 2.089431], [2.559019, 1.477451, 4.178861], [3.838529, 3.693626, 4.178861], [5.118039, 1.477451, 4.178861], [6.397549, 3.693626, 4.178861], [3.838529, 2.216176, 6.268292], [5.118039, 4.432352, 6.268292], [1.27951, 2.216176, 6.268292], [2.559019, 4.432352, 6.268292], [5.118039, 2.954901, 8.357722], [3.838529, 0.738725, 8.357722], [2.559019, 2.954901, 8.357722], [1.27951, 0.738725, 8.357722], [1.27951, 3.693626, 10.447153], [-0.0, 1.477451, 10.447153], [3.838529, 3.693626, 10.447153], [2.559019, 1.477451, 10.447153]]}, "relaxed_by_dft_angstrom": {"symbols": ["Cu", "Cu", "Cu", "Cu", "Cu", "Cu", "Cu", "Cu", "In", "Cu", "Cu", "Cu", "Cu", "Cu", "Cu", "Cu", "Cu", "Cu", "Cu", "Cu", "Cu", "Cu", "Cu", "Cu"], "cell": [[5.118039, 0.0, 0.0], [2.559019, 4.432352, 0.0], [-1.27951, 0.738725, 12.536584]], "positions": [[-0.000754, 0.000435, -0.056521], [1.27662, 2.217844, -0.028656], [2.559757, -0.003203, -0.027705], [3.841672, 2.217139, -0.027705], [1.253435, 0.723732, 1.996348], [2.558966, 2.98498, 1.996348], [3.864726, 0.723601, 1.997174], [5.118253, 2.954777, 2.066541], [2.55875, 1.477606, 4.180366], [3.83836, 3.693724, 4.178564], [5.117846, 1.477629, 4.179171], [6.397297, 3.693705, 4.179171], [3.864604, 2.231533, 6.364611], [5.117777, 4.402091, 6.364611], [1.253197, 2.231368, 6.364878], [2.558903, 4.432419, 6.293322], [5.117634, 2.955135, 8.414622], [3.842652, 0.736345, 8.384507], [2.559285, 2.95985, 8.385138], [1.275357, 0.736021, 8.385138], [1.282116, 3.692611, 10.444363], [0.002183, 1.4757, 10.444363], [3.836526, 3.694783, 10.449344], [2.557381, 1.478396, 10.437846]]}}], "run_times": ["r²SCAN equation of state in the DFT code (1 atoms): 16 s on 16 vCPUs (Intel Xeon).", "vibrations with the learned potential PET-OMat (108 atoms): 66 s on 16 vCPUs (Intel Xeon).", "search for sites, and vibrations, with the learned potential PET-OMat (108 atoms): 82 s on 16 vCPUs (Intel Xeon).", "r²SCAN relaxation, 4 runs (24 to 108 atoms): 39 to 205 s each on 16 vCPUs (AMD EPYC).", "r²SCAN relaxation, 4 runs (24 atoms): 69 to 498 s each on 60 vCPUs (AMD EPYC).", "search for states of lower symmetry with the learned potential PET-OMat (24 atoms): 20 s on 16 vCPUs (Intel Xeon)."]}